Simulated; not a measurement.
{"formula": "CaZnGe", "space_group": "P6_3/mmc", "property": "surface energy and work function", "of": {"face": "(1 0 -1 0)", "termination": "half a plane of Ca, with ZnGe at 1.23 Å beneath it as cut"}, "method": {"name": "r²SCAN on a slab", "program": "dft", "known_error": "In our r²SCAN tests, work functions were 0.2 eV too low on average and up to 0.7 (37 faces of 16 crystals), and five elements' mean surface energies within 21% of measurement; compounds' are untested."}, "notes": ["The surface stress is rough: in our test on one face of a metal, it went from 0.8 to 1.9 N/m with the mesh and the thickness.", "The cut leaves half of one plane on each side, and a face that ends in a whole plane can have very different values.", "The cut breaks 17.1 Ca–Ge (3.21 Å), 17.1 Ca–Zn (3.21 Å) and 5.7 Zn–Ge (2.46 Å) bonds per nm², for the two new faces together.", "The slab is bare and stoichiometric. A learned potential (PET-OMat) chose its cut and starting positions, from which r²SCAN relaxed it, with its middle held. A reconstruction may have been missed, and no other thickness was tried."], "caution": "The crystal's structure or ground state is in some doubt; see the notes after the results.", "structure": {"cell": {"a": 4.256, "c": 8.267}, "sites": [["Ca", "2a", 0, 0, 0], ["Zn", "2c", "1/3", "2/3", 0.25], ["Ge", "2d", "1/3", "2/3", 0.75]], "relaxed_in": "r²SCAN", "starting_structure": "a calculated one from the Materials Project", "slab": {"atoms": 24, "thickness_A": 14.7, "surface_cell": {"a": 4.26, "b": 8.27, "gamma": 90.0}}}, "values": {"surface_energy_J_per_m2": 1.27, "work_function_eV": 2.03, "tensile_surface_stress_averaged_over_directions_N_per_m": -0.4, "outer_atoms_move_out_from_slab_middle_A": {"Ca": -0.07}}, "ground_state": {"method": "r²SCAN", "program": "dft", "energy_above_hull_meV_per_atom": 0, "magnetic_order": "none"}, "notes_on_the_results": {"notes": ["Another cut of this face gives 1.27 J/m², as the mean of its two sides.", "The remaining notes are on the crystal's structure and ground state.", "Learned potentials relaxed some other structures of this formula and put them higher, and DFT didn't calculate them, so one may still be lower."]}, "run_times": {"this_property": ["The learned potential PET-OMat, first guess at the structure, which DFT may not use (6 atoms): 10 s on 4 vCPUs (AMD EPYC).", "The learned potential PET-OMat, screening and relaxations of candidate slabs, 3 runs (at most 112 atoms): from 30 s (1 face) to 7.0 min (13 faces) on 16 vCPUs (AMD EPYC), summing to 8.8 min.", "r²SCAN relaxation in a fixed cell, 5 runs (cell with vacuum): from 17 s (12 atoms, 81 k-points, 6 steps) to 68 s (24 atoms, 45 k-points, 7 steps) on 16 vCPUs (AMD EPYC), summing to 4.1 min.", "r²SCAN single point, 5 runs: from 20 s (12 atoms, 832 k-points) to 55 s (24 atoms, 91 k-points, cell with vacuum) on 16 vCPUs (AMD EPYC), summing to 3.2 min.", "r²SCAN single point, 4 runs: from 16 s (6 atoms, 1,352 k-points) to 70 s (6 atoms, 1,560 k-points) on 4 vCPUs (AMD EPYC), summing to 3.0 min.", "Together these used 4.5 vCPU-hours.", "These runs were for 5 cuts of its faces together."]}}